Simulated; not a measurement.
{"formula": "Ba3Nb2O2(PO4)4", "space_group": "P-1", "property": "point defect", "of": {"defect": "Ti on Nb's site"}, "method": {"name": "r²SCAN supercell at one k-point, searched from several starting structures in PBEsol, relaxed in VASP, given its energies by single points in our DFT code, corrected for its size, and set against HSE06's band edges", "program": "VASP 6.6.1 for the supercells' structures, with our DFT code for their energies, our DFT code for the band edges and the permittivity, and pydefect 0.10.1 for the correction", "known_error": "Twenty-four acceptors' levels were 0.26 eV from measured ones on average, and mostly too deep, and localised holes were up to 0.8 eV too deep; formation energies were 0.5 eV off for Schottky and Frenkel pairs, nearly all in halides, and a like calculation of neutral oxygen vacancies was 0.8 eV off. All those tests but the oxygen vacancies' had VASP's energies for the supercells, and not our DFT code's. The cells weren't relaxed again in our DFT code, which would usually change the energies only slightly. A capture's relaxation and emission peak are more sensitive to that."}, "notes": ["Charges from +1 to −1 were calculated, in a supercell of 81 atoms whose images lie 11.1 Å apart. There, at one mean-value k-point, away from Γ, VASP relaxed eleven defect structures with PBEsol, and then, with r²SCAN, the best at each charge that the defect held. A relaxation stops, often at its first step in the second functional, once it is predicted to gain under 4 meV more in the first or 8 meV in the second, and that gain is counted. One that runs out of steps may have up to 50 meV left. The size correction (after Kumagai and Oba) uses a static permittivity of 8.2 to 12.4 by axis.", "Where Ti has a partly filled d or f shell, its levels are less sure, since r²SCAN misplaces such a shell.", "This Ti has no valence electron left to give once the defect's charge is −1, so at +1 the further holes are on the host's atoms. Only the nearest neighbours are listed, so longer bonds may be left out. In such a compound of Nb, HSE06's gap may be too wide as well as too narrow, and the levels' depths err with it. The edges' error also passes into the formation energies of charged states, and of those with a shallow or localised carrier.", "The remaining notes are on the crystal's structure and ground state.", "In a wide-gap oxide of Ti, V, Nb, Ta, Mo or W, the gap in r²SCAN is typically 0 to 15% below the measured edge of absorption, by our tests."], "values": {"host_band_gap_eV": 4.89, "stable_charges": [1, 0, -1], "transition_levels": [{"charges": "+1/0", "above_valence_band_eV": null, "below_conduction_band_eV": null}, {"charges": "0/-1", "above_valence_band_eV": 1.54, "below_conduction_band_eV": 3.35, "kind": "hole localised at the defect"}], "formation_energy_with_fermi_level_at_valence_band_top_eV": {"+1": null, "0": 1.67, "-1": 3.21}, "formation_energy_with_fermi_level_in_mid_gap_eV": 0.76, "growth_for_these_energies": {"favours_the_defect": "most", "chemical_potentials_from_elements_at_0_K_eV": {"Ti": -8.02, "Nb": -7.41}, "in_equilibrium_with": ["O₂ gas at 1000 K and 1 bar", "solid Ba₂P₂O₇ from the Materials Project", "solid BaNb₂O₆ from the Materials Project", "solid BaTi(PO₄)₂ from the Materials Project"]}, "unpaired_electrons": {"+1": null, "0": 1, "-1": 0}, "capture_of_a_carrier": {"charge_before": 0, "captures": "electron", "zero_phonon_line_eV": 3.35, "relaxation_energy_eV": 1.55, "mean_phonon_energy_meV": 74, "huang_rhys_factor": 21.0, "classical_barrier_to_nonradiative_capture_eV": 0.52, "emission_peak_if_radiative_eV": 1.8, "emission_width_at_300_K_eV": 0.85}}, "structure": {"cell": {"a": 4.943, "b": 8.986, "c": 9.564, "alpha": 87.42, "beta": 79.97, "gamma": 78.92}, "sites": [["Ba", "1a", 0, 0, 0], ["Ba", "2i", 0.5056, 0.7706, 0.4067], ["Nb", "2i", 0.2339, 0.6162, 0.7714], ["P", "2i", 0.2034, 0.6306, 0.1396], ["P", "2i", 0.3188, 0.1232, 0.2793], ["O", "2i", 0.034, 0.7525, 0.2406], ["O", "2i", 0.0462, 0.1871, 0.2169], ["O", "2i", 0.0652, 0.4902, 0.1396], ["O", "2i", 0.249, 0.0676, 0.4304], ["O", "2i", 0.232, 0.5691, 0.5956], ["O", "2i", 0.2558, 0.6919, 0.9878], ["O", "2i", 0.4677, 0.2608, 0.2865], ["O", "2i", 0.4881, 0.5718, 0.1913], ["O", "2i", 0.4935, 0.0011, 0.1797]], "relaxed_in": "r²SCAN", "starting_structure": "a measured one from the Crystallography Open Database"}, "ground_state": {"method": "r²SCAN", "program": "our DFT code", "energy_above_hull_meV_per_atom": 0, "magnetic_order": "none"}, "notes_on_the_results": {"notes": ["Aligned by the mean electrostatic potential, HSE06's valence-band top lies 0.80 eV below r²SCAN's, and its conduction-band bottom 0.44 eV above r²SCAN's, whose gap is 3.66 eV with the supercell's settings. Unless it is said below, a deep level stays put while those edges move, so its depth changes by that edge's shift.", "The formation energies and levels are from single points in our DFT code with r²SCAN, at the same k-point, on the structures that VASP relaxed: the perfect cell's and the defect's at charges of +1, 0 and −1, and also as the trapped hole distorts it. The elements' energies are our DFT code's too, as the chemical potentials are. The structures, the spins, the orbitals that decide which states count and the relaxation that follows a capture are VASP's. So are r²SCAN's own gap and band edges above, and the energy by which the perfect crystal traps a carrier, which therefore compares only roughly with the energies here.", "The level (+1/0) isn't settled, since if the localised hole comes out too deep, it comes out too near the valence band. At the level (0/−1) the hole is localised on a single O (one with 2 Ba and 1 Ti neighbours). Its energy is taken from the orbital that it empties, in the distorted cell with that orbital filled, since r²SCAN would spread it out, and moves with the valence-band top from r²SCAN to HSE06.", "At a charge of −1, it has 5 O at 1.70 to 2.01 Å, where Nb had 5 O at 1.75 to 2.02 Å. At a charge of +1, it has 6 O at 1.84 to 2.13 Å, where Nb had 5 O at 1.75 to 2.02 Å, and lies 0.4 Å off the site, and one O atom has moved 1.1 Å off its site, and two O have formed a bond of 1.49 Å. At a charge of 0 the defect has the localised hole. 71% of its orbital is on one O, with 12% on another O and 7% on one Ti nearby. The first O's bond to Ti, of 1.70 Å, lengthens by 0.16 Å, and its 2 bonds to Ba, of 2.77 to 2.92 Å, lengthen by between 0.09 and 0.18 Å.", "At a charge of 0 the defect can capture an electron from the conduction-band bottom, which frees 3.35 eV. The atoms then move, by 4.1 amu^½ Å in mass-weighted distance, and give 1.55 eV to phonons, so the emission peaks at 1.80 eV. Of that relaxation, 0.43 eV is the correction for the cell's size, mostly for the ions' polarisation beyond it. The motion and its forces are only those within the cell. By the forces that set off that motion, the phonons' mean energy is 74 meV, and so the Huang–Rhys factor is 21. That makes the band 0.80 eV wide at half its height in the cold, and 0.85 eV at 300 K. The two states' parabolas cross 0.52 eV up, which is the classical barrier to capture without light. Any error in HSE06's gap passes into these energies. Stiff modes rule the phonons' mean energy, so the Huang–Rhys factor is a lower bound. This isn't the light of a transition within Ti's own d or f shells, which wasn't calculated. The electron is taken from its band's edge, though by this method it first traps itself in this crystal, by 0.99 eV, which would lower the zero-phonon line by as much. In our tests in GaN, this method's emission peaks were 0.15 to 0.9 eV too low.", "By this method a hole also traps itself in the perfect crystal, by 1.08 eV, so no more than the rest of its depth binds it to the defect.", "O₂ is taken as no richer than at 1000 K and 1 bar, and all else is at 0 K. With the Fermi level less than 1.68 eV below the conduction-band bottom its energy is below zero, so it would form until it had pushed the Fermi level back.", "With two or more holes, this defect may have a lower structure than the search found, since two O atoms can then bond, and not every pair was tried. So the values that this is likeliest to change aren't given, and the others are for the structures that were found."]}, "run_times": {"this_property": ["Our DFT code, r²SCAN single point, 6 runs: from 17 s (27 atoms, 24 k-points) to 84 s (81 atoms, 1 k-point) on 4 vCPUs, summing to 5.4 min.", "Our DFT code, HSE06 single point with band energies (27 atoms, 16 k-points, bands at 1 k-point): 2.6 min on 16 vCPUs (AMD EPYC).", "Our DFT code, r²SCAN single point with band energies (27 atoms, 54 k-points, bands at 4 k-points): 11 s on 16 vCPUs (AMD EPYC).", "Our DFT code, r²SCAN single point with band energies (27 atoms, 54 k-points, bands at 13 k-points): 47 s on 4 vCPUs (Intel Xeon).", "Our DFT code, r²SCAN DFPT Γ-point phonons, permittivity and Born charges with their ground state (27 atoms, 24 k-points, further k-points of its own for the field's response): 68 s on 16 vCPUs (AMD EPYC).", "pydefect, finite-size charge corrections, 21 runs: 2 to 4 s each on 4 vCPUs (AMD EPYC), summing to 56 s.", "Its runs, timed or not, include those on the perfect crystal, and any on an element, but not those behind its hull of competing phases."]}}